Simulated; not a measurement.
{"formula": "Cs3LiU2Se6", "space_group": "C2/m", "property": "relaxed structure and formation energy", "method": {"name": "r²SCAN+rVV10", "program": "dft", "known_error": "On compounds of Pa to Cm in our tests, with or without rVV10, it missed over 50 measured formation enthalpies by 0.07 to 0.08 eV per atom and 147 volumes by 2.2% on average. Its competing phases and elements may have used any of our builds. Put on one zero, their energies agreed within 0.13 meV per atom in nine of ten, but about one magnetic run in fifty ended in another state."}, "notes": ["A learned potential took the relaxation's first steps, and DFT finished it. No distortion of lower symmetry was looked for, except any that an order of spins or orbitals brings, so the crystal may be unstable against one.", "The values with spin–orbit coupling rest on a further run, with no atom moved and the spins started along c. All the others leave it out. With Pa to Cm we haven't tested the coupling's effect on the formation energy against measurement, and it can differ much between functionals and between programs.", "The hull is built from a list of measured and predicted phases of these elements, in the same method. Most of those were relaxed by a learned potential and then loosely by DFT, which in a few left the potential's cell as it was.", "In our tests the cohesive energies of Th to Cm missed by up to 1 eV per atom.", "A label such as Cs1 counts that element's sites, in the structure's order.", "The formation energy is relative to bcc Cs, bcc Li, α-U and trigonal Se.", "Our list of phases has no other structure of this formula, so none was compared.", "A partly filled 5f shell has several states in r²SCAN, and a calculation can end in one that is up to 0.1 eV per atom above the lowest, with another gap and another ranking of the magnetic orders.", "The moments on uranium are the spins alone, without the orbital moment, which opposes the spin and is usually as large or larger. The real moments on uranium, and their order, may be quite different, or they may vanish.", "Uranium has no stable isotope, so this crystal is radioactive.", "Its two gaps alone don't show whether spin–orbit coupling has inverted the bands.", "r²SCAN+rVV10 can give a metal moments that are too large, or that the real one lacks, and can choose the wrong order."], "caution": "Some of these results are doubtful; see the notes after them.", "structure": {"cell": {"a": 7.334, "b": 12.727, "c": 8.623, "beta": 106.22}, "sites": [["Cs", "2a", 0, 0, 0], ["Cs", "4g", 0, 0.3424, 0], ["Li", "2d", 0, 0.5, 0.5], ["U", "4h", 0, 0.167, 0.5], ["Se", "4i", 0.2152, 0, 0.6813], ["Se", "8j", 0.2368, 0.3249, 0.6881]], "relaxed_in": "r²SCAN+rVV10", "before_relaxation": {"source": "a calculated one from the Alexandria database", "space_group": "C2/m", "cell": {"a": 7.433, "b": 12.893, "c": 8.667, "beta": 106.43}, "sites": [["Cs", "2a", 0, 0, 0], ["Cs", "4g", 0, 0.3407, 0], ["Li", "2d", 0, 0.5, 0.5], ["U", "4h", 0, 0.1671, 0.5], ["Se", "4i", 0.2128, 0, 0.6797], ["Se", "8j", 0.2362, 0.3248, 0.6846]]}}, "values": {"formation_energy_eV_per_atom": -1.566, "energy_above_hull_meV_per_atom": 11, "cohesive_energy_eV_per_atom": 4.25, "band_gap_eV": 0.0, "states_at_fermi_level_per_eV_per_atom": 0.19, "unenhanced_sommerfeld_coefficient_mJ_per_K2_per_mol_of_atoms": 0.45, "density_g_per_cm3": 5.83, "volume_Å3_per_atom": 32.2, "magnetic_order": "ferromagnetic", "kind_of_order_is_decided_in_this_method": false, "net_moment_μB_per_formula_unit": 4.0, "formation_energy_with_spin_orbit_eV_per_atom": -1.582, "band_gap_with_spin_orbit_eV": 0.1, "dimensions_of_bonding": 3, "is_polar": false, "nearest_neighbours_Å": {"U–Se": 2.84, "Li–Se": 2.94, "Cs–Se": 3.53}, "neighbours": {"Cs1": "6 Se (2 at 3.53 and 4 at 3.61 Å)", "Cs2": "6 Se (2 at 3.55, 2 at 3.57 and 2 at 3.59 Å)", "Li": "6 Se (2 at 2.94 and 4 at 3.01 Å) [LiSe₆ octahedron, angles 84 to 96°]", "U": "6 Se (2 at 2.84 and 4 at 2.85 Å) [USe₆ octahedron, angles 83 to 94°]", "Se1": "2 U at 2.84 Å, 1 Li at 2.94 Å and 3 Cs (1 at 3.53 and 2 at 3.57 Å)", "Se2": "2 U at 2.85 Å, 1 Li at 3.01 Å and 3 Cs (1 at 3.55, 1 at 3.59 and 1 at 3.61 Å)"}, "lowest_mixture_of_other_formulas": [{"formula": "Cs2USe3", "space_group": "C2/m", "share_of_atoms": 0.5, "formation_energy_eV_per_atom": -1.557, "structure_is_by_analogy": true}, {"formula": "CsLiUSe3", "space_group": "Cmcm", "share_of_atoms": 0.5, "formation_energy_eV_per_atom": -1.596, "structure_is_from": "OQMD"}], "energy_above_that_mixture_meV_per_atom": 11}, "notes_on_the_results": {"notes": ["The states at the Fermi level are averaged over about 0.1 eV. Its bands overlap so little that this average may be what gives it most of them, so they and the Sommerfeld coefficient are only rough.", "Through its 6 Se, Li shares edges with 6 U. Through its 6 Se, U shares edges with 3 Li and 3 U. That count leaves out Cs.", "The magnetic order is undecided, since the states that were compared may fill their orbitals differently.", "The gap depends on the magnetic order: on the k-points of the final runs in r²SCAN+rVV10, an order with opposed spins at +15.2 meV per U has a gap of about 0.4 eV, where the given order has none.", "Any gap is under 0.05 eV, as the valence and conduction bands touch or nearly do. r²SCAN puts the filled 5f levels of uranium too high and the empty ones too low, which can close a gap, and then makes its magnetic order unreliable.", "Its bands, in r²SCAN+rVV10, touch or overlap only slightly, and that functional can close a real gap."]}, "run_times": {"relaxation_and_ground_state": ["The learned potential PET-OMat, first guess at the structure, which DFT may not use (12 atoms): 12 s on 4 vCPUs (AMD EPYC).", "r²SCAN+rVV10 single point (12 atoms, 3×3×3 k-mesh, spin-polarised): 92 s on 4 vCPUs (AMD EPYC).", "r²SCAN+rVV10 single point, 2 runs (24 atoms, 60 k-points, spin-polarised): 3.4 to 4.1 min each on 32 vCPUs (Intel Xeon).", "r²SCAN+rVV10 single point (24 atoms, 48 k-points, spin-polarised): 3.7 min on 16 vCPUs (Intel Xeon).", "r²SCAN+rVV10 relaxation, 5 runs (spin-polarised): from 3.6 min (12 atoms, 245 k-points, 2 steps) to 7.3 min (24 atoms, 24 k-points, 6 steps) on 16 vCPUs (Intel Xeon), summing to 25 min.", "r²SCAN+rVV10 relaxation, 3 runs (24 atoms, spin-polarised): from 2.8 min (48 k-points, 2 steps) to 12 min (32 k-points, 6 steps) on 32 vCPUs, summing to 23 min.", "r²SCAN+rVV10 single point, 17 runs: from 11 s (12 atoms, 100 k-points, light settings) to 56 s (24 atoms, 48 k-points, spin-polarised, light settings) on 16 vCPUs, summing to 9.7 min.", "r²SCAN+rVV10 single point with band energies (12 atoms, 245 k-points, bands at 199 k-points, spin-polarised): 76 s on 16 vCPUs (Intel Xeon).", "r²SCAN+rVV10 single point with band energies, 5 runs (12 atoms, 245 k-points, spin-polarised): from 82 s (bands at 27 k-points) to 3.7 min (bands at 199 k-points) on 16 vCPUs, summing to 14 min.", "r²SCAN+rVV10 single point with density of states (12 atoms, 48 k-points, 384-point k-mesh for the density of states, spin-polarised): 30 s on 16 vCPUs (Intel Xeon).", "r²SCAN+rVV10+SOC single point with density of states (12 atoms, 48 k-points, 384-point k-mesh for the density of states): 6.8 min on 16 vCPUs (Intel Xeon).", "r²SCAN+rVV10+SOC single point with band energies, 2 runs (12 atoms, 48 k-points): 61 s (bands at 15 k-points) and 62 s (with a search for the band edges over many further k-points) on 16 vCPUs (Intel Xeon).", "Together these used 33 vCPU-hours."]}}